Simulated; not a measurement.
{"formula": "Fe(IO3)3", "space_group": "P6_3", "property": "magnetic ordering temperature, exchange couplings and magnons", "method": {"name": "r²SCAN fit to collinear orders' energies, with a classical Monte Carlo", "program": "The DFT code and UppASD 6.0.2", "known_error": "On insulators in our tests, it came within a quarter of the measured ordering temperature for 8 of 17, and was mostly too high."}, "notes": ["The couplings are from the energies of collinear orders, with the relaxed crystal held. 10 runs were made, in cells of up to 52 atoms. The k-meshes have 12 to 45 points.", "The magnons are from linear spin-wave theory without anisotropy.", "The Curie–Weiss temperature is much rougher than an ordering temperature, and can have the wrong sign where couplings compete.", "A coupling's neighbours are the number of such pairs that an atom of its first site has, on average.", "With the same couplings, quantum spins S would have mean-field and Curie–Weiss temperatures (S + 1)/S times as large as these classical ones.", "For Cr, Mn, Fe and Ni, r²SCAN's couplings are about 1.2 to 2.2 times too strong (judging by Alaei et al., arXiv:2504.15764). Classical spins order too low, which partly hides that in the temperature.", "The values leave out spin–orbit coupling.", "The remaining notes are on the crystal's structure and ground state.", "r²SCAN can choose the wrong magnetic order, or give one to a crystal that really has none."], "caution": "Some of these results are doubtful; see the notes after them.", "structure": {"cell": {"a": 9.277, "c": 5.251}, "sites": [["Fe", "2b", "1/3", "2/3", 0], ["I", "6c", 0.0216, 0.3363, 0.3621], ["O", "6c", 0.0503, 0.2229, 0.1112], ["O", "6c", 0.1273, 0.5466, 0.2169], ["O", "6c", 0.1885, 0.7115, 0.7705]], "relaxed_in": "r²SCAN", "starting_structure": "a calculated one from the Materials Project"}, "values": {"neel_temperature_K": 27, "mean_field_temperature_K": 39, "curie_weiss_temperature_K": -48, "model_keeps_the_order": true, "magnon_bandwidth_meV": 4.5, "fastest_magnon_speed_km_per_s": 2.6, "slowest_magnon_speed_km_per_s": 1.4, "mean_spins_with_what_they_induce_μB": {"Fe": 5.0}, "chief_couplings": [{"pair": "Fe–Fe", "distance_Å": 5.25, "neighbours": 2, "spins": "parallel", "J_meV": -0.57}, {"pair": "Fe–Fe", "distance_Å": 5.96, "neighbours": 6, "spins": "opposed", "J_meV": -1.89}]}, "ground_state": {"method": "r²SCAN", "program": "dft", "energy_above_hull_meV_per_atom": 0, "magnetic_order": "antiferromagnetic"}, "notes_on_the_results": {"notes": ["They are fitted to E = −Σ J e·e over pairs of unit vectors, so a positive J favours parallel spins. There are 3 couplings, out to 9.3 Å, which take in those of longer bonds. Of the couplings, 1 is too small to tell from none, and taken as none. The fit misses the energies by 0.36 meV per spin, where those energies span 12 meV per spin. So large a misfit could hide weak couplings that matter, so the results are rough.", "All of one atom's couplings add up to: Fe +10.2 meV. In such a sum each counts as positive where it favours this order. In the model, parallel spins lie 11 meV per spin above this order, with the structure held.", "In the model this order is stable against every small turn, so no spiral, canting or other order lies lower.", "The remaining notes are on the crystal's structure and ground state.", "Without a U, the gap in r²SCAN of a compound with moments on an open d shell can be several times too narrow."]}, "run_times": {"this_property": ["r²SCAN single point, 9 runs (spin-polarised): from 18 s (52 atoms, 12 k-points) to 54 s (52 atoms, 3×3×3 k-mesh) on 16 vCPUs (AMD EPYC), summing to 4.3 min.", "r²SCAN single point (26 atoms, 45 k-points, spin-polarised): 33 s on 4 vCPUs (AMD EPYC).", "UppASD, classical Heisenberg Monte Carlo temperature scan with the model's ground state and spin waves (2 spins and 8 couplings per cell, supercells of some thousands of spins): 16 s on 16 vCPUs (AMD EPYC).", "Together these used 75 vCPU-minutes."]}}